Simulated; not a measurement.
{"formula": "NiSeS", "space_group": "P2_13", "property": "lattice thermal conductivity", "of": {"temperature_K": 600}, "method": {"name": "the phonons' Boltzmann equation with three-phonon, four-phonon and isotope scattering but none by spins, and wave-like tunnelling between branches, on forces from r²SCAN", "program": "The DFT code, phono3py 4.13 and FourPhonon 1.3, with our own scripts for the force constants", "known_error": "In our test of r²SCAN near 300 K on 44 crystals that are bonded in three dimensions, it lay typically 13% above single crystals' measured values and 50% above polycrystals', and one in ten was off by a factor of 2. None of those was a metal or a magnet, or held hydrogen."}, "notes": ["Se and S are ordered here on sites with like surroundings, over which a real sample may mix them at random. The conductivity is the ordered model's. Scattering by disorder is left out, so the disordered alloy's may be several times lower, above all where it mixes unlike masses.", "The conductivity is a mean over directions, for the perfect lattice as it is at 0 K, whether or not that survives to this temperature.", "The force constants were fitted to the forces in 46 randomly displaced supercells, with Born charges found by perturbation theory with PBEsol+U, on the crystal as relaxed in that, with a U of 6.2 eV on Ni.", "The strongest bonds set the cubic forces' share, which says little of a loosely held atom.", "The carriers' medians are weighted by the heat that each mode carries, and that of the free path needn't be the product of the other two. These medians follow whichever modes still carry the heat, so more scattering can raise them.", "Branches are counted from the lowest at each wavevector.", "The phonons' mesh has 729 wavevectors, and a listed mode's share of the heat is that of all its equivalent wavevectors together. The modes nearest Γ also stand for the longer waves that the mesh misses, so their shares, and those of the lowest frequencies, depend on the mesh.", "Tunnelling between branches is in the conductivity, and is left out of the shares of the heat and of the medians.", "The heat capacity and the diffusivity too are the vibrations' alone.", "Wavevectors q are in the reciprocal axes of the conventional cell.", "The remaining notes are on the crystal's structure and ground state.", "r²SCAN's large moments can open a gap in a chalcogenide or pnictide of Fe, Co or Ni that is really a metal, as FeSe is, though a real gap may also be over twice as wide.", "r²SCAN can choose the wrong magnetic order, or give one to a crystal that really has none."], "caution": "The crystal's structure or ground state is in some doubt; see the notes after the results.", "structure": {"cell": {"a": 5.865}, "sites": [["Ni", "4a", 0.0099, 0.0099, 0.0099], ["Se", "4a", 0.388, 0.388, 0.388], ["S", "4a", 0.6079, 0.6079, 0.6079]], "relaxed_in": "r²SCAN", "starting_structure": "a calculated one from the Open Quantum Materials Database"}, "values": {"conductivity_W_per_m_K": 3.6, "isotopically_pure_conductivity_W_per_m_K": 3.7, "conductivity_in_100_nm_grains_W_per_m_K": 2.8, "frequency_below_which_heat_is_carried_in_100_nm_grains_cm-1": {"50%": 80, "90%": 142}, "percent_of_heat_by_the_lowest_three_branches_in_100_nm_grains": 76, "lattice_thermal_diffusivity_mm2_per_s": 1.5, "isochoric_heat_capacity_MJ_per_m3_K": 2.41, "heat_carriers": {"median_free_path_nm": 19, "median_speed_km_per_s": 3.0, "median_lifetime_ps": 5.4, "percent_of_heat_capacity_that_carries_half_the_heat": 1.2}, "frequency_below_which_heat_is_carried_cm-1": {"50%": 72, "90%": 130}, "percent_of_heat_by_frequency_cm-1": {"0 to 40": 18, "40 to 60": 24, "60 to 80": 14, "80 to 100": 21, "100 to 120": 9, "120 to 140": 5, "140 to 160": 4, "over 160": 5}, "percent_of_heat_by_branch": {"1": 36, "2": 19, "3": 25, "4": 5, "5": 3, "6": 1, "7 to 36": 11}, "modes_that_carry_the_most_heat": [{"branch": 1, "at": "q = (1/9, 1/9, 0)", "equivalent_wavevectors": 12, "frequency_cm-1": 29, "speed_km_per_s": 3.2, "lifetime_ps": 38, "percent_of_heat": 6.2}, {"branch": 3, "at": "q = (1/9, 1/9, 0)", "equivalent_wavevectors": 12, "frequency_cm-1": 48, "speed_km_per_s": 5.2, "lifetime_ps": 13, "percent_of_heat": 5.5}, {"branch": 3, "at": "q = (1/9, 0, 0)", "equivalent_wavevectors": 6, "frequency_cm-1": 34, "speed_km_per_s": 5.4, "lifetime_ps": 12, "percent_of_heat": 3.1}, {"branch": 1, "at": "q = (1/9, 0, 0)", "equivalent_wavevectors": 6, "frequency_cm-1": 20, "speed_km_per_s": 3.2, "lifetime_ps": 31, "percent_of_heat": 3.0}, {"branch": 1, "at": "q = (2/9, 0, 1/9)", "equivalent_wavevectors": 12, "frequency_cm-1": 46, "speed_km_per_s": 3.1, "lifetime_ps": 24, "percent_of_heat": 2.9}, {"branch": 3, "at": "q = (1/9, 1/9, 1/9)", "equivalent_wavevectors": 8, "frequency_cm-1": 58, "speed_km_per_s": 5.1, "lifetime_ps": 12, "percent_of_heat": 2.8}, {"branch": 1, "at": "q = (2/9, 1/9, 0)", "equivalent_wavevectors": 12, "frequency_cm-1": 45, "speed_km_per_s": 3.1, "lifetime_ps": 23, "percent_of_heat": 2.7}, {"branch": 2, "at": "q = (1/9, 0, 0)", "equivalent_wavevectors": 6, "frequency_cm-1": 21, "speed_km_per_s": 3.2, "lifetime_ps": 28, "percent_of_heat": 2.7}], "heat_capacity_weighted_anharmonic_linewidth_percent_of_frequency": 2.4, "that_linewidth_without_four_phonon_scattering_percent": 1.3, "cubic_forces_at_classical_thermal_displacements_percent_of_harmonic": 23, "four_phonon_percent_of_heat_carrying_phonons_scattering": 8, "tunnelling_percent_of_conductivity": 6}, "ground_state": {"method": "r²SCAN", "program": "dft", "energy_above_hull_meV_per_atom": 18, "magnetic_order": "antiferromagnetic"}, "notes_on_the_results": {"notes": ["The forces are those of the antiferromagnetic state that was calculated, at 0 K. Its spins then have less symmetry than the crystal, so the fit averages the force constants over their domains, and misses the harmonic forces by 2.7%. Heat that the spins carry is left out, and so is their scattering of phonons. That scattering would lower the lattice's part, above all where the spins are disordered. In our test at 300 K, MnF₂, MnO and MnTe, and NiO and Fe₂O₃ with a U, came out at 0.7 to 1.4 times their measured conductivities, but Cr₂O₃ at 3.4 times.", "The conductivity would be 12% higher without four-phonon scattering, and 1% higher in the relaxation-time approximation.", "Our own correction for the longest sound waves, which phono3py's mesh samples poorly, gives 10% of the conductivity.", "The grains' walls are taken to scatter every phonon. The conductivity in grains includes 0.21 W/(m K) of tunnelling, which was calculated again with the walls' scattering added to the modes' widths.", "Tunnelling isn't calculated again for the mean values without four-phonon scattering and with one isotope of each element, but is held at 0.21 W/(m K).", "By the fitted force constants, the lowest optical mode at Γ is 120 cm⁻¹, with 45% of its kinetic energy on Ni and 45% on Se; and the lowest mode of the waves that double the cell, at X, is 83 cm⁻¹, moving the atoms mostly across the wavevector, with 49% of its kinetic energy on Se, 37% on Ni and 14% on S. A mode can be low because its atoms are heavy, so these shares needn't show which atom is held most loosely.", "A separate calculation of its harmonic spectrum, by frozen waves, found no imaginary mode at its own wavevectors.", "The remaining notes are on the crystal's structure and ground state.", "In its magnetic order, a distortion strains the crystal by up to 0.3% and shifts atoms by up to 0.02 Å, which is averaged out in the structure that is given."]}, "run_times": {"this_property": ["Drawing of randomly displaced supercells: 1 s on 4 vCPUs (AMD EPYC).", "r²SCAN single point, 50 runs (spin-polarised): from 38 s (72 atoms, 2×2×2 k-mesh) to 3.9 min (120 atoms, 6 k-points) on 16 vCPUs, summing to 84 min.", "PBEsol+U single point (24 atoms, 24 k-points, spin-polarised): 30 s on 4 vCPUs (AMD EPYC).", "PBEsol+U single point, 2 runs (24 atoms, spin-polarised): 32 s (128 k-points) and 34 s (100 k-points) on 16 vCPUs (AMD EPYC).", "PBEsol+U relaxation (24 atoms, 48 k-points, spin-polarised, 5 steps): 30 s on 16 vCPUs (AMD EPYC).", "PBEsol+U single point with band energies, 4 runs (24 atoms, 100 k-points, spin-polarised): from 36 s (bands at 10 k-points) to 1.7 min (bands at 109 k-points) on 16 vCPUs, summing to 4.0 min.", "PBEsol+U DFPT permittivity and Born charges with their ground state (24 atoms, 64 k-points, further k-points of its own for the field's response, spin-polarised): 3.9 min on 16 vCPUs (AMD EPYC).", "phono3py and FourPhonon, phonon Boltzmann transport with three-phonon scattering and randomly sampled four-phonon processes, after a fit of force constants to given forces (12 atoms, 729 three-phonon q-points): 91 s on 16 vCPUs (AMD EPYC).", "Together these used 25 vCPU-hours."]}}